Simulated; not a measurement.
{"series": "Atoms on a site of Cl, in monolayer ZrNCl", "what_changes": "what is put in", "about": "These values are gathered from the members' own records, and the series may have further members that aren't given here. A pair of members is compared in the methods that have both. The methods disagree on it if two put it in opposite orders, each by more than any stated margin, and it's otherwise too close to tell if one is within that margin. Signs are counted likewise. A percentage is null where the mean size is within the margin. Agreement between methods doesn't show that they're right.", "quantities": [{"quantity": "the neutral defect's formation energy, with every element from its own phase, in eV", "methods_and_checks": ["Plane-wave DFT, of single defects or pairs in free-standing monolayers, in cells of 72 to 252 sites at Γ, with no spin–orbit coupling. Each charge's lowest shape and spin was searched for, and charged cells are corrected to a lone defect. HSE06, r²SCAN+rVV10 and rev-vdW-DF2 are relaxed on their own lattices. The screened hybrid, whose exact exchange follows the sheet's screening, is a single point on HSE06's structure. X_Y is X on a site of Y, v a vacancy, ad an adatom and i an interstitial. The levels missed their lab check, by about 15% of the gap against 12 that were measured on substrates, and ordered those no better than chance. HSE06's type of doping was right in 24 of 26 cases. No formation energy was checked against a measurement."], "members": [{"member": "v_Cl", "note": "A carrier spreads over the cell, so this value depends on the cell's size. In r²SCAN+rVV10 it moves by +0.24 eV from Γ to the zone's boundary.", "HSE06": 3.54, "r²SCAN+rVV10": 3.9, "rev-vdW-DF2": 3.51}, {"member": "C_Cl", "HSE06": 6.68, "r²SCAN+rVV10": 7.0, "rev-vdW-DF2": 6.66}, {"member": "N_Cl", "HSE06": 4.62, "r²SCAN+rVV10": 4.86, "rev-vdW-DF2": 4.55}, {"member": "O_Cl", "note": "In r²SCAN+rVV10 and rev-vdW-DF2 a carrier spreads over the cell, unlike in HSE06.", "HSE06": 1.27, "r²SCAN+rVV10": 0.93, "rev-vdW-DF2": 0.64}, {"member": "F_Cl", "HSE06": -1.93, "r²SCAN+rVV10": -1.81, "rev-vdW-DF2": -1.77}, {"member": "P_Cl", "HSE06": 4.62, "r²SCAN+rVV10": 5.0, "rev-vdW-DF2": 4.64}, {"member": "Se_Cl", "HSE06": 2.84, "r²SCAN+rVV10": 3.1, "rev-vdW-DF2": 2.97}, {"member": "Zr_Cl", "note": "A carrier spreads over the cell, so this value depends on the cell's size. In r²SCAN+rVV10 it moves by +0.40 eV from Γ to the zone's boundary.", "HSE06": 6.31, "r²SCAN+rVV10": 6.69, "rev-vdW-DF2": 6.08}, {"member": "Te_Cl", "HSE06": 3.17, "r²SCAN+rVV10": 3.46, "rev-vdW-DF2": 3.34}], "agreement": {"margin": 0.1, "all methods": {"on_each_member's_sign": {"agree": 9, "disagree": 0}, "on_each_pair's_order": {"agree": 35, "disagree": 0, "too_close_to_tell": 1}}, "r²SCAN+rVV10 against HSE06": {"on_each_member's_sign": {"agree": 9, "disagree": 0}, "on_each_pair's_order": {"agree": 35, "disagree": 0, "too_close_to_tell": 1}, "mean_difference": 0.223, "mean_absolute_difference_as_percent_of_the_mean_size": 7.7, "mean_absolute_difference_in_changes_between_members_as_percent_of_their_mean_size": 7.3}, "rev-vdW-DF2 against HSE06": {"on_each_member's_sign": {"agree": 9, "disagree": 0}, "on_each_pair's_order": {"agree": 35, "disagree": 0, "too_close_to_tell": 1}, "mean_difference": -0.0556, "mean_absolute_difference_as_percent_of_the_mean_size": 4.2, "mean_absolute_difference_in_changes_between_members_as_percent_of_their_mean_size": 8.8}}}, {"quantity": "the (+1/0) level, in eV above the middle of each method's own gap", "methods_and_checks": ["Plane-wave DFT, of single defects or pairs in free-standing monolayers, in cells of 72 to 252 sites at Γ, with no spin–orbit coupling. Each charge's lowest shape and spin was searched for, and charged cells are corrected to a lone defect. HSE06, r²SCAN+rVV10 and rev-vdW-DF2 are relaxed on their own lattices. The screened hybrid, whose exact exchange follows the sheet's screening, is a single point on HSE06's structure. X_Y is X on a site of Y, v a vacancy, ad an adatom and i an interstitial. The levels missed their lab check, by about 15% of the gap against 12 that were measured on substrates, and ordered those no better than chance. HSE06's type of doping was right in 24 of 26 cases. No formation energy was checked against a measurement."], "members": [{"member": "v_Cl", "note": "HSE06's gap is 2.89 eV. A carrier spreads over the cell, so this is a shallow, band-like level whose depth is mostly set by the cell's size, above all in the screened hybrid. In r²SCAN+rVV10 it moves by +0.24 eV from Γ to the zone's boundary.", "HSE06": 1.04, "screened hybrid": 1.12, "r²SCAN+rVV10": 0.75, "rev-vdW-DF2": 0.62}, {"member": "C_Cl", "note": "HSE06's gap is 2.89 eV.", "HSE06": 0.61, "screened hybrid": 0.56, "r²SCAN+rVV10": 0.39, "rev-vdW-DF2": 0.4}, {"member": "N_Cl", "note": "HSE06's gap is 2.89 eV.", "HSE06": -0.02, "screened hybrid": 0.02, "r²SCAN+rVV10": -0.17, "rev-vdW-DF2": -0.28}, {"member": "O_Cl", "note": "HSE06's gap is 2.89 eV. In r²SCAN+rVV10, rev-vdW-DF2 and r²SCAN+rVV10 with spin–orbit coupling a carrier spreads over the cell, unlike in HSE06. In HSE06 the charge 0 is never the lowest (negative U).", "HSE06": -0.11, "screened hybrid": -0.27, "r²SCAN+rVV10": -0.78, "rev-vdW-DF2": -0.83}, {"member": "F_Cl", "note": "No such level was found in or near the gap, though a (+2/0) level was."}, {"member": "P_Cl", "note": "HSE06's gap is 2.89 eV.", "HSE06": 0.14, "screened hybrid": 0.18, "r²SCAN+rVV10": 0.0, "rev-vdW-DF2": -0.11}, {"member": "Se_Cl", "note": "HSE06's gap is 2.89 eV.", "HSE06": -0.43, "screened hybrid": -0.55, "r²SCAN+rVV10": -0.72, "rev-vdW-DF2": -0.66}, {"member": "Zr_Cl", "note": "HSE06's gap is 2.89 eV. A carrier spreads over the cell, so this is a shallow, band-like level whose depth is mostly set by the cell's size, above all in the screened hybrid. In r²SCAN+rVV10 it moves by +0.14 eV from Γ to the zone's boundary. At the charge +1, r²SCAN+rVV10 has another shape or spin than HSE06, and rev-vdW-DF2 starts from that.", "HSE06": 1.1, "screened hybrid": 1.17, "r²SCAN+rVV10": 0.75, "rev-vdW-DF2": 0.54}, {"member": "Te_Cl", "note": "HSE06's gap is 2.89 eV.", "HSE06": -0.64, "screened hybrid": -0.77, "r²SCAN+rVV10": -0.89, "rev-vdW-DF2": -0.76}], "agreement": {"margin": 0.1, "all methods": {"on_each_member's_sign": {"agree": 6, "disagree": 1, "too_close_to_tell": 1}, "on_each_pair's_order": {"agree": 23, "disagree": 1, "too_close_to_tell": 4}}, "screened hybrid against HSE06": {"on_each_member's_sign": {"agree": 7, "disagree": 0, "too_close_to_tell": 1}, "on_each_pair's_order": {"agree": 26, "disagree": 0, "too_close_to_tell": 2}, "mean_difference": -0.0288, "mean_absolute_difference_as_percent_of_the_mean_size": 16.9, "mean_absolute_difference_in_changes_between_members_as_percent_of_their_mean_size": 14.9}, "r²SCAN+rVV10 against HSE06": {"on_each_member's_sign": {"agree": 6, "disagree": 0, "too_close_to_tell": 2}, "on_each_pair's_order": {"agree": 25, "disagree": 0, "too_close_to_tell": 3}, "mean_difference": -0.295, "mean_absolute_difference_as_percent_of_the_mean_size": 57.7, "mean_absolute_difference_in_changes_between_members_as_percent_of_their_mean_size": 22.7}, "rev-vdW-DF2 against HSE06": {"on_each_member's_sign": {"agree": 6, "disagree": 1, "too_close_to_tell": 1}, "on_each_pair's_order": {"agree": 23, "disagree": 1, "too_close_to_tell": 4}, "mean_difference": -0.346, "mean_absolute_difference_as_percent_of_the_mean_size": 67.7, "mean_absolute_difference_in_changes_between_members_as_percent_of_their_mean_size": 29.9}}}, {"quantity": "the (0/-1) level, in eV above the middle of each method's own gap", "methods_and_checks": ["Plane-wave DFT, of single defects or pairs in free-standing monolayers, in cells of 72 to 252 sites at Γ, with no spin–orbit coupling. Each charge's lowest shape and spin was searched for, and charged cells are corrected to a lone defect. HSE06, r²SCAN+rVV10 and rev-vdW-DF2 are relaxed on their own lattices. The screened hybrid, whose exact exchange follows the sheet's screening, is a single point on HSE06's structure. X_Y is X on a site of Y, v a vacancy, ad an adatom and i an interstitial. The levels missed their lab check, by about 15% of the gap against 12 that were measured on substrates, and ordered those no better than chance. HSE06's type of doping was right in 24 of 26 cases. No formation energy was checked against a measurement."], "members": [{"member": "v_Cl", "note": "No such level was found in or near the gap."}, {"member": "C_Cl", "note": "HSE06's gap is 2.89 eV.", "HSE06": 1.4, "screened hybrid": 1.47, "r²SCAN+rVV10": 1.22, "rev-vdW-DF2": 1.04}, {"member": "N_Cl", "note": "HSE06's gap is 2.89 eV. In HSE06 the charge -1 is never the lowest (negative U).", "HSE06": 1.06, "screened hybrid": 0.85, "r²SCAN+rVV10": 0.65, "rev-vdW-DF2": 0.72}, {"member": "O_Cl", "note": "HSE06's gap is 2.89 eV. In r²SCAN+rVV10, rev-vdW-DF2 and r²SCAN+rVV10 with spin–orbit coupling a carrier spreads over the cell, unlike in HSE06. In HSE06 the charge 0 is never the lowest (negative U).", "HSE06": -1.06, "screened hybrid": -1.03, "r²SCAN+rVV10": -0.79, "rev-vdW-DF2": -0.66}, {"member": "F_Cl", "note": "No such level was found in or near the gap."}, {"member": "P_Cl", "note": "HSE06's gap is 2.89 eV.", "HSE06": 1.04, "screened hybrid": 0.91, "r²SCAN+rVV10": 0.72, "rev-vdW-DF2": 0.82}, {"member": "Se_Cl", "note": "HSE06's gap is 2.89 eV.", "HSE06": -0.21, "screened hybrid": -0.22, "r²SCAN+rVV10": -0.35, "rev-vdW-DF2": -0.31}, {"member": "Zr_Cl", "note": "No such level was found in or near the gap."}, {"member": "Te_Cl", "note": "HSE06's gap is 2.89 eV.", "HSE06": 0.33, "screened hybrid": 0.35, "r²SCAN+rVV10": 0.19, "rev-vdW-DF2": 0.15}], "agreement": {"margin": 0.1, "all methods": {"on_each_member's_sign": {"agree": 6, "disagree": 0}, "on_each_pair's_order": {"agree": 14, "disagree": 0, "too_close_to_tell": 1}}, "screened hybrid against HSE06": {"on_each_member's_sign": {"agree": 6, "disagree": 0}, "on_each_pair's_order": {"agree": 14, "disagree": 0, "too_close_to_tell": 1}, "mean_difference": -0.0383, "mean_absolute_difference_as_percent_of_the_mean_size": 9.2, "mean_absolute_difference_in_changes_between_members_as_percent_of_their_mean_size": 11.4}, "r²SCAN+rVV10 against HSE06": {"on_each_member's_sign": {"agree": 6, "disagree": 0}, "on_each_pair's_order": {"agree": 14, "disagree": 0, "too_close_to_tell": 1}, "mean_difference": -0.153, "mean_absolute_difference_as_percent_of_the_mean_size": 28.6, "mean_absolute_difference_in_changes_between_members_as_percent_of_their_mean_size": 23.7}, "rev-vdW-DF2 against HSE06": {"on_each_member's_sign": {"agree": 6, "disagree": 0}, "on_each_pair's_order": {"agree": 14, "disagree": 0, "too_close_to_tell": 1}, "mean_difference": -0.133, "mean_absolute_difference_as_percent_of_the_mean_size": 31.4, "mean_absolute_difference_in_changes_between_members_as_percent_of_their_mean_size": 27.1}}}]}